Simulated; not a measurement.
{"formula": "FeTa4Te4", "space_group": "Pbam", "property": "altermagnetism and spin splitting", "method": {"name": "r²SCAN+rVV10", "program": "dft", "known_error": "Its classing of a given order agreed with a second analysis for all 137 antiferromagnets in our tests, so it is as sure as the calculated order and structure."}, "notes": ["The values leave out spin–orbit coupling.", "The remaining notes are on the crystal's structure and ground state.", "r²SCAN+rVV10 can give a metal moments that are too large, or that the real one lacks, and can choose the wrong order."], "caution": "Some of these results are doubtful; see the notes after them.", "values": {"is_altermagnet": false, "largest_spin_moment_within_a_sphere_μB": 1.43, "best_other_order_less_best_altermagnet_meV_per_magnetic_atom": -1.2}, "structure": {"cell": {"a": 10.6, "b": 18.457, "c": 4.81}, "sites": [["Fe", "4e", 0, 0, 0.25], ["Ta", "4g", 0.0647, 0.118, 0], ["Ta", "4g", 0.2073, 0.9637, 0], ["Ta", "4h", 0.1005, 0.8908, 0.5], ["Ta", "4h", 0.192, 0.0581, 0.5], ["Te", "4g", 0.1727, 0.8116, 0], ["Te", "4g", 0.1678, 0.6002, 0], ["Te", "4h", 0.1088, 0.2048, 0.5], ["Te", "4h", 0.1435, 0.4358, 0.5]], "relaxed_in": "r²SCAN+rVV10", "starting_structure": "a calculated one from the Materials Project"}, "ground_state": {"method": "r²SCAN+rVV10", "program": "dft", "energy_above_hull_meV_per_atom": 0, "magnetic_order": "antiferromagnetic"}, "notes_on_the_results": {"notes": ["In the calculated order, spins are opposed in all of the Fe–Fe pairs at 2.40 Å. The real crystal's pattern can be another.", "It isn't an altermagnet, since an inversion takes one spin's atoms to the other's, which makes the two spins' bands the same at every k-point. Of the orders that were searched, the best altermagnet lies within 4 meV per Fe of it, which is too close to rank. That compares the best order of each sort on the structure and k-points of the search's rougher runs, and so leaves out what each gains by relaxing.", "The remaining notes are on the crystal's structure and ground state.", "Against the structure on which the magnetic orders were first compared, the lowest one's relaxation strains the crystal by up to 1.2% and shifts atoms by up to 0.05 Å."]}}